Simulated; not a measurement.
{"formula": "Ba4Pt2Cl", "space_group": "R-3m", "property": "Bader charges", "method": {"name": "r²SCAN+rVV10, with Bader's analysis of the density", "program": "our DFT code", "known_error": "In our tests on over 100 crystals, our DFT code's and VASP's mean charges of an element differed by 0.01 e in the median, and by about 0.3 e at most, in perchlorates, where our DFT code's match a calculation with all the electrons."}, "notes": ["Sites are numbered by element in the order of the structure's list, and are given only where an element's atoms differ by 0.05 e or more.", "A Bader charge is not an oxidation state: in a salt it's usually smaller, and in an alloy it also counts how the atoms share the space.", "Our own script averages the atoms' charges, and gives any maximum of the density on a bond between two like atoms of a non-metal or metalloid to those atoms.", "Electrons between the atoms, as in an electride, count as an atom's unless the density has a maximum there.", "The values leave out spin–orbit coupling."], "structure": {"cell": {"a": 4.498, "c": 45.415}, "sites": [["Ba", "6c", 0, 0, 0.1223], ["Ba", "6c", 0, 0, 0.2865], ["Pt", "6c", 0, 0, 0.4179], ["Cl", "3a", 0, 0, 0]], "relaxed_in": "r²SCAN+rVV10", "starting_structure": "a calculated one from the Alexandria database"}, "values": {"mean_charges_e": {"Ba": 1.07, "Pt": -1.69, "Cl": -0.89}, "charges_of_unlike_sites_e": {"Ba1": 0.84, "Ba2": 1.3}, "mean_basin_volumes_Å3": {"Ba": 36.6, "Pt": 41.6, "Cl": 35.8}}, "ground_state": {"method": "r²SCAN+rVV10", "program": "our DFT code", "energy_above_hull_meV_per_atom": 0, "magnetic_order": "none"}, "run_times": {"this_property": ["Our DFT code, r²SCAN+rVV10 single point with Bader charges (7 atoms, 432 k-points): 34 s on 4 vCPUs (Intel Xeon)."]}}